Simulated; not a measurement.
{"formula": "Cr2NiIr9", "space_group": "P4/mmm", "property": "magnetic ground state among collinear orders", "method": {"name": "r²SCAN", "program": "dft", "known_error": "On metals of V to Ni other than oxides and halides in our tests, it told rightly whether a magnet has a net moment or is an antiferromagnet in 82 of 96, made strong magnets' net moments 14% too large on average, and gave moments to 13 of 22 that have no magnetic order. Its competing phases and elements may have used any of our builds. Put on one zero, their energies agreed within 0.13 meV per atom in nine of ten, but about one magnetic run in fifty ended in another state."}, "notes": ["The moments are spins alone, and a site's is that within a sphere whose radius is about 0.4 of its atom's shortest bond.", "A label such as Ir1 counts that element's sites, in the structure's order.", "The values with spin–orbit coupling rest on a further run, with no atom moved and the spins started along c. All the others leave it out.", "The polarisation is averaged over about 0.1 eV.", "Moments that are too large can reverse the polarisation's sign, as they do in iron.", "r²SCAN puts the magnetic metals Cr, Fe and Co too low in energy beside many of their compounds, so one that has been made can seem unstable, most of all where that element is among its competing phases.", "In our tests r²SCAN made most magnetic metals' net moments too large, a few by over half. A weak moment can be several times too large, and even a large one may not be real."], "caution": "Some of these results are doubtful; see the notes after them.", "values": {"magnetic_order": "ferrimagnetic", "kind_of_order_is_decided_in_this_method": true, "net_moment_μB_per_formula_unit": 1.49, "magnetisation_T": 0.11, "site_moments_μB": {"Cr": 2.28, "Ni": -0.64, "Ir1": -0.3, "Ir2": -0.25, "Ir3": -0.26, "Ir4": -0.31}, "spin_polarisation_at_fermi_level_percent": 18, "with_spin_orbit": {"sizes_of_spin_moments_μB": {"Cr": 2.27, "Ni": 0.67, "Ir": 0.29}, "net_spin_moment_μB_per_formula_unit": 1.35}, "without_it_on_the_same_k_points": {"sizes_of_spin_moments_μB": {"Cr": 2.26, "Ni": 0.71, "Ir": 0.3}, "net_spin_moment_μB_per_formula_unit": 1.26}, "list_of_orders": [{"order": "parallel spins on Cr with Ni opposed", "energy_meV_per_magnetic_atom": 0}, {"order": "another order (no moment on Ni)", "energy_meV_per_magnetic_atom": 19.1}, {"order": "spins opposed in all of the Cr–Ni pairs at 3.76 Å, none of the Cr–Cr pairs at 3.80 Å, none of the Ni–Ni pairs at 3.80 Å and all of the Cr–Cr pairs at 3.87 Å", "energy_meV_per_magnetic_atom": 27}]}, "structure": {"cell": {"a": 3.795, "c": 11.395}, "sites": [["Cr", "2g", 0, 0, 0.33], ["Ni", "1a", 0, 0, 0], ["Ir", "1c", 0.5, 0.5, 0], ["Ir", "2e", 0, 0.5, 0.5], ["Ir", "2h", 0.5, 0.5, 0.3337], ["Ir", "4i", 0, 0.5, 0.1673]], "relaxed_in": "r²SCAN", "starting_structure": "a calculated one from the Alexandria database"}, "ground_state": {"method": "r²SCAN", "program": "dft", "energy_above_hull_meV_per_atom": 28}, "notes_on_the_results": {"notes": ["By their coarse meshes of k-points, the list's energies can be several meV off.", "Spins are opposed in all of the Cr–Ni pairs at 3.76 Å and in none of the Cr–Cr pairs at 3.80 Å.", "This is the lowest state found from 15 collinear starts. The list's distances and energies, per Cr or Ni atom, are from rougher runs with fewer k-points, on the structure relaxed from parallel spins. With the two compared states relaxed and with the full k-points, the best other state whose large spins aren't parallel lies 12.9 meV per Cr or Ni atom higher. The list leaves out further states, from +38 up."]}}